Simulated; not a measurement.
{"material": "amorphous SiO₂/largely crystalline HfO₂ with an oxide layer of La, at 3.6×10¹⁴ cations/cm²", "family": "thinner and thicker dipole layers between amorphous silica and largely crystalline hafnia", "design": {"dopant": "La", "codopant": null, "share": 50, "cations": 4}, "added_cations_1e14_per_cm2": {"La": 3.63}, "method": "Learned potentials made this structure. NEP89 quenched the two films, and PET-MAD relaxed them, and then, with every mass set to 25 u, melted the middle of the stack at 5000 K, held it at 3200 K for 4.5 ps, cooled it to 1400 K in 9 ps and then to 100 K, and relaxed it. r²SCAN at 500 eV (PAW, Γ point, dipole correction) then relaxed it for up to 12 steps, towards 0.12 eV/Å. Atoms tagged 0 stayed where the potentials put them, and those tagged 2 moved as one body. The undoped stacks' and crystalline oxides' values were calculated beforehand in the DFT code, with the same PAW files. A threshold shift is the vacuum step of a blank, which is the same stack with a layer of HfO₂, less this stack's. The blank's layer has as many cations as this one. What HSE06 adds to the blank is taken from a blank with eight. No cell was tested for whether bonds still join the silica to the hafnia.", "check_against_measurements": "At this dose the method failed its check. With La, Al and Y, mean shifts from the blank were 0.165 V off, where predicting no shift gives 0.166, though the three came out in the measured order. From the stack with no layer, which wasn't the check's zero, they were 0.05 V off. The measured values were interpolated or scaled from other doses, and the other elements and quantities are unchecked at this one. Measured with La alone, in other stacks: −55 mV for each 10¹⁴/cm² (Suarez-Segovia et al., IEEE Electron Device Letters), and −0.35 V from a cap of unknown dose (Sato et al., VLSI Symposium 2008).", "limits": "There is no silicon channel, gate metal or fixed charge, and the layer was put at the interface by hand. The potentials have no explicit long-range electrostatics. PET-MAD's energies favour large dipoles more than r²SCAN's do, so it probably exaggerates differences between layers. The slab's free faces can set its gap. The melt's height is fixed by an assumed volume for each oxide, which the added thickness mostly repeats.", "note": "This is one small glass. Its step scatters from glass to glass by 0.6 to 1.2 V, depending on the layer, so only the mean of many is a prediction. A state's shares are as the DFT code divides it among the atoms, and another division would give other shares.", "zero_of_the_shifts": "The blank only adds HfO₂ to HfO₂, which should shift nothing, yet its vacuum step lies 0.21 ± 0.05 V from that of the stack with no layer, for an unknown cause. So the zero of these shifts is unsure by about that much, and those from the blank were mostly more negative than the measured ones.", "threshold_shift_of_all_cells_V": {"mean": -0.358, "standard_error": 0.069, "cells": 128, "mean_from_the_stack_with_no_layer": -0.145}, "r2SCAN": {"vacuum_step_hafnia_less_silica_eV": -1.962, "slab_gap_eV": 3.837, "highest_filled_state_shares": {"O": 0.95, "Si": 0.03, "Hf": 0.0, "La": 0.02}, "lowest_empty_state_shares": {"O": 0.39, "Si": 0.0, "Hf": 0.61, "La": 0.0}, "threshold_shift_V": 0.17, "largest_force_left_eV_per_angstrom": 0.608, "dopants": {"La": {"effective_coordination_number": 4.92, "oxygen_bond_angstrom": 2.38, "share_of_its_oxygens_on_Si": 0.39, "share_of_its_oxygens_on_Hf": 0.78}}, "Si_O_Si_bridges": 43, "oxygens_on_one_Si": 10, "O_O_bonds": 0}, "structure_from_the_learned_potentials": {"cell_angstrom": [10.5, 10.5, 28.0], "elements": "O Si O O O O O O O O O O O Si Si Si O O Si Si O O O O Si Si O Si Si O Si O Si O O O O Si O Si Si O O O Si O O O O O Si O O O O O O O Si O Si O Si O O Si Si Si Si O O O O Hf O O O Hf O O O Hf O O Hf O O Hf Hf O O Hf O O O O Hf O O O O Hf Hf O Hf O Hf Hf O Hf O O O Hf O O Hf O O Hf O O O Hf Hf O Hf O O O O Hf Hf O O Hf O O O O O Hf O O O La O La O La O O O La", "tags": "1001100011101111001100100000111001101100011111010110100111100001110011001211212221112211222111111221212222212112122211212211211122122112211122211111111111", "positions_angstrom": [[6.762, 0.499, 12.023], [8.002, 7.991, 5.984], [7.133, 3.147, 7.355], [7.248, 8.293, 11.566], [1.051, 6.601, 10.307], [8.863, 3.274, 5.447], [6.727, 7.056, 5.597], [1.797, 2.548, 8.434], [7.954, 6.472, 9.326], [4.712, 4.074, 12.417], [2.91, 8.794, 12.805], [3.029, 1.208, 6.52], [9.558, 8.915, 12.586], [6.174, 9.51, 11.834], [0.049, 5.468, 10.904], [1.286, 10.32, 16.225], [7.755, 9.486, 5.322], [6.931, 1.698, 5.098], [4.622, 5.468, 11.637], [2.292, 10.236, 13.225], [6.109, 5.636, 7.73], [7.339, 0.576, 7.458], [10.32, 4.335, 9.739], [2.779, 5.827, 8.335], [5.842, 5.8, 6.143], [6.678, 1.872, 8.225], [9.803, 2.257, 7.903], [6.895, 0.259, 5.9], [4.515, 8.817, 9.35], [3.974, 7.978, 15.064], [4.228, 8.109, 13.497], [10.271, 7.116, 8.115], [10.006, 3.238, 6.584], [1.007, 0.11, 12.296], [9.427, 0.765, 13.802], [5.298, 10.439, 5.902], [5.798, 5.651, 10.514], [7.754, 1.55, 11.233], [10.113, 4.796, 7.03], [2.876, 5.554, 6.736], [8.895, 7.682, 8.773], [7.15, 1.867, 9.75], [7.895, 2.917, 12.024], [5.094, 9.629, 10.618], [8.848, 7.976, 11.485], [9.14, 0.682, 11.178], [8.03, 8.326, 7.568], [4.508, 6.692, 12.714], [1.516, 6.285, 6.151], [5.464, 9.105, 13.215], [9.899, 0.015, 12.45], [4.183, 9.732, 8.067], [3.229, 5.417, 10.796], [0.881, 2.665, 5.935], [4.234, 6.1, 6.012], [9.292, 8.575, 10.029], [3.253, 1.01, 13.092], [3.208, 7.972, 9.81], [2.554, 6.503, 9.769], [3.01, 3.944, 6.542], [10.464, 6.344, 6.691], [6.355, 4.455, 5.328], [4.367, 0.51, 7.105], [0.857, 4.792, 12.174], [0.791, 2.198, 10.632], [6.355, 6.346, 9.151], [2.219, 2.569, 6.854], [7.271, 3.165, 5.742], [0.342, 2.797, 9.22], [5.661, 7.778, 8.949], [9.401, 7.14, 5.685], [5.075, 1.674, 8.008], [5.552, 7.055, 17.158], [9.042, 10.008, 22.474], [0.252, 9.835, 19.11], [7.229, 7.261, 19.238], [5.542, 8.544, 21.081], [8.852, 6.065, 18.731], [2.042, 0.767, 20.894], [2.043, 3.293, 21.082], [7.292, 0.801, 22.85], [6.929, 8.521, 17.403], [2.215, 3.907, 14.85], [8.619, 7.347, 17.101], [7.291, 7.426, 21.371], [3.79, 6.052, 22.842], [2.163, 9.437, 17.306], [8.441, 0.688, 15.499], [2.042, 10.01, 22.476], [3.793, 8.86, 22.902], [9.04, 0.762, 20.891], [5.628, 0.662, 18.775], [8.862, 1.758, 17.277], [10.017, 4.479, 14.663], [1.574, 4.065, 17.851], [5.734, 4.444, 16.951], [9.07, 6.179, 15.485], [3.792, 0.802, 22.846], [2.042, 8.542, 21.083], [1.805, 1.294, 16.844], [5.543, 6.018, 20.889], [2.133, 5.76, 18.747], [3.792, 2.177, 21.375], [9.042, 3.288, 21.086], [5.542, 4.761, 22.471], [7.289, 3.612, 22.901], [3.79, 7.428, 21.372], [1.146, 5.364, 14.078], [7.291, 8.86, 22.897], [3.703, 8.004, 17.046], [5.052, 9.511, 17.804], [0.293, 3.609, 22.901], [7.274, 1.982, 19.267], [5.543, 10.011, 22.474], [9.044, 8.539, 21.083], [0.289, 6.05, 22.851], [7.244, 3.196, 17.486], [3.902, 4.584, 18.883], [9.045, 6.011, 20.89], [1.824, 0.535, 18.864], [2.036, 6.016, 20.892], [3.792, 3.611, 22.9], [9.009, 4.743, 17.1], [9.211, 0.506, 18.872], [0.291, 7.422, 21.376], [0.266, 6.617, 19.142], [5.532, 5.725, 18.707], [10.177, 10.331, 16.369], [0.292, 8.859, 22.902], [7.291, 6.053, 22.842], [1.75, 10.065, 14.74], [2.042, 4.76, 22.474], [7.291, 2.174, 21.376], [0.344, 1.897, 19.211], [2.5, 6.456, 16.938], [0.292, 2.174, 21.375], [5.542, 3.294, 21.08], [7.48, 9.972, 18.686], [3.723, 1.477, 19.121], [7.298, 4.676, 18.982], [5.544, 0.768, 20.894], [9.042, 4.759, 22.474], [0.29, 0.799, 22.846], [5.68, 1.862, 17.23], [7.573, 6.002, 14.338], [6.896, 3.982, 13.666], [9.339, 6.392, 11.578], [2.454, 2.785, 12.028], [0.256, 6.954, 14.785], [0.214, 3.108, 16.463], [7.541, 2.541, 15.363], [3.754, 7.206, 19.159], [7.31, 9.66, 15.808], [3.719, 3.267, 16.953]]}, "structure_after_r2SCAN": {"cell_angstrom": [10.5, 10.5, 28.0], "elements": "O Si O O O O O O O O O O O Si Si Si O O Si Si O O O O Si Si O Si Si O Si O Si O O O O Si O Si Si O O O Si O O O O O Si O O O O O O O Si O Si O Si O O Si Si Si Si O O O O Hf O O O Hf O O O Hf O O Hf O O Hf Hf O O Hf O O O O Hf O O O O Hf Hf O Hf O Hf Hf O Hf O O O Hf O O Hf O O Hf O O O Hf Hf O Hf O O O O Hf Hf O O Hf O O O O O Hf O O O La O La O La O O O La", "tags": "1001100011101111001100100000111001101100011111010110100111100001110011001211212221112211222111111221212222212112122211212211211122122112211122211111111111", "positions_angstrom": [[6.698, 0.244, 12.11], [8.002, 7.991, 5.984], [7.133, 3.147, 7.355], [7.081, 8.07, 11.533], [0.999, 6.543, 10.338], [8.863, 3.274, 5.447], [6.727, 7.056, 5.597], [1.797, 2.548, 8.434], [7.943, 6.47, 9.319], [4.529, 3.759, 12.151], [2.836, 8.35, 12.519], [3.029, 1.208, 6.52], [9.221, 8.832, 12.668], [6.024, 9.288, 11.854], [0.07, 5.391, 11.0], [0.923, 9.453, 15.797], [7.755, 9.486, 5.322], [6.931, 1.698, 5.098], [4.607, 5.214, 11.465], [2.217, 9.803, 12.924], [6.109, 5.636, 7.73], [7.339, 0.576, 7.458], [10.363, 4.259, 9.81], [2.779, 5.827, 8.335], [5.842, 5.8, 6.143], [6.678, 1.872, 8.225], [9.803, 2.257, 7.903], [6.895, 0.259, 5.9], [4.436, 8.771, 9.333], [3.603, 7.315, 14.802], [4.104, 7.701, 13.327], [10.271, 7.116, 8.115], [10.006, 3.238, 6.584], [0.882, -0.308, 12.078], [9.481, 0.644, 13.773], [5.298, 10.439, 5.902], [5.812, 5.393, 10.394], [7.611, 1.381, 11.275], [10.113, 4.796, 7.03], [2.876, 5.554, 6.736], [8.895, 7.682, 8.773], [7.054, 1.763, 9.784], [7.631, 2.695, 12.15], [4.981, 9.552, 10.64], [8.704, 7.819, 11.495], [9.021, 0.578, 11.163], [8.03, 8.326, 7.568], [4.677, 6.367, 12.605], [1.516, 6.285, 6.151], [5.275, 8.839, 13.224], [9.804, -0.141, 12.385], [4.183, 9.732, 8.067], [3.197, 5.42, 10.731], [0.881, 2.665, 5.935], [4.234, 6.1, 6.012], [9.229, 8.511, 10.098], [3.197, 0.559, 12.804], [3.071, 8.001, 9.717], [2.486, 6.502, 9.756], [3.01, 3.944, 6.542], [10.464, 6.344, 6.691], [6.355, 4.455, 5.328], [4.367, 0.51, 7.105], [0.893, 4.727, 12.261], [0.707, 2.02, 10.582], [6.348, 6.29, 9.161], [2.219, 2.569, 6.854], [7.271, 3.165, 5.742], [0.329, 2.739, 9.222], [5.578, 7.694, 9.024], [9.401, 7.14, 5.685], [5.075, 1.674, 8.008], [5.027, 6.023, 16.816], [8.448, 8.864, 22.16], [-0.338, 8.765, 18.643], [6.62, 6.123, 18.922], [4.948, 7.4, 20.767], [8.291, 4.964, 18.421], [1.448, -0.377, 20.58], [1.448, 2.148, 20.768], [6.698, -0.343, 22.536], [6.44, 7.486, 17.096], [2.15, 3.148, 14.418], [8.172, 6.39, 16.946], [6.697, 6.282, 21.056], [3.196, 4.908, 22.528], [1.705, 8.516, 16.911], [8.094, -0.304, 15.07], [1.448, 8.865, 22.161], [3.199, 7.716, 22.588], [8.446, -0.382, 20.577], [5.059, -0.383, 18.465], [8.375, 0.579, 16.91], [10.017, 3.943, 14.604], [0.998, 3.121, 17.398], [5.255, 3.396, 16.544], [8.814, 5.457, 15.26], [3.198, -0.342, 22.531], [1.448, 7.398, 20.769], [1.212, 0.392, 16.616], [4.948, 4.874, 20.575], [1.565, 4.734, 18.37], [3.198, 1.033, 21.061], [8.448, 2.143, 20.772], [4.948, 3.617, 22.157], [6.695, 2.468, 22.586], [3.196, 6.284, 21.058], [1.14, 4.966, 14.275], [6.697, 7.716, 22.583], [3.22, 7.06, 16.753], [4.54, 8.485, 17.465], [-0.301, 2.465, 22.586], [6.741, 0.87, 18.937], [4.949, 8.866, 22.16], [8.449, 7.395, 20.768], [-0.305, 4.906, 22.536], [6.717, 2.086, 17.14], [3.335, 3.576, 18.476], [8.451, 4.867, 20.576], [1.216, -0.492, 18.534], [1.442, 4.872, 20.578], [3.198, 2.467, 22.586], [8.475, 3.755, 16.761], [8.602, -0.586, 18.568], [-0.303, 6.278, 21.062], [-0.289, 5.531, 18.842], [5.018, 4.643, 18.334], [9.84, 9.296, 15.691], [-0.302, 7.714, 22.588], [6.697, 4.909, 22.528], [1.76, 9.606, 14.471], [1.447, 3.616, 22.16], [6.697, 1.03, 21.062], [-0.276, 0.813, 18.944], [1.96, 5.484, 16.437], [-0.302, 1.03, 21.06], [4.948, 2.15, 20.766], [6.878, 8.854, 18.472], [3.152, 0.389, 18.836], [6.731, 3.558, 18.647], [4.95, -0.376, 20.579], [8.448, 3.615, 22.16], [-0.304, -0.345, 22.532], [5.129, 0.816, 16.917], [7.285, 5.284, 14.173], [6.259, 3.349, 13.77], [9.305, 6.293, 11.602], [2.37, 2.523, 12.058], [-0.104, 6.45, 14.641], [-0.392, 2.138, 15.942], [7.146, 1.568, 15.107], [3.134, 6.183, 18.774], [6.999, 8.66, 15.591], [3.153, 2.216, 16.551]]}, "run_times": ["melt and quench of 2 cells with the learned potential PET-MAD, 64 runs (154 atoms): 1,943 to 4,357 s each on 4 vCPUs (AMD EPYC, Intel Xeon).", "r²SCAN relaxation, 128 runs (154 atoms): 103 to 865 s each on 16 vCPUs (AMD EPYC, Intel Xeon).", "HSE06 single point, 4 runs (154 atoms): 361 to 417 s each on 16 vCPUs (AMD EPYC)."]}